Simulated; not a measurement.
{"formula": "Tl3CeY2S6", "space_group": "C2/m", "property": "relaxed structure and formation energy", "method": {"name": "r²SCAN+rVV10", "program": "dft", "known_error": "On compounds with a large volume per atom in our tests, it missed measured formation enthalpies by 0.06 eV per atom and volumes by 1.7% on average. Its competing phases and elements may have used any of our builds. Put on one zero, their energies agreed within 0.13 meV per atom in nine of ten, but about one magnetic run in fifty ended in another state."}, "notes": ["A learned potential took the relaxation's first steps, and DFT finished it. No distortion of lower symmetry was looked for, except any that an order of spins or orbitals brings, so the crystal may be unstable against one.", "The hull is built from a list of measured and predicted phases of these elements, in the same method. Most of those were relaxed by a learned potential and then loosely by DFT, which in a few left the potential's cell as it was.", "In our tests the cohesive energies of 22 transition metals missed by 0.4 eV per atom on average, and a compound carries its elements' errors in proportion.", "Without spin–orbit coupling, which lowers free atoms of Tl, Pb, Bi and Po, the cohesive energy is too high.", "A label such as Tl1 counts that element's sites, in the structure's order.", "Our list of phases has no other structure of this formula, so none was compared.", "r²SCAN leaves the 4f electron of trivalent Ce at the Fermi level, which can make an insulator a metal. A partly filled 4f shell has several states in r²SCAN, and a calculation can end in one that is up to 0.1 eV per atom above the lowest.", "r²SCAN+rVV10 can choose the wrong magnetic order, or give one to a crystal that really has none.", "The moment on Ce is the spin alone, without the orbital moment, which opposes the spin and is usually larger."], "caution": "Some of these results are doubtful; see the notes after them.", "structure": {"cell": {"a": 7.038, "b": 12.184, "c": 7.791, "beta": 107.51}, "sites": [["Tl", "2a", 0, 0, 0], ["Tl", "4g", 0, 0.335, 0], ["Ce", "2d", 0, 0.5, 0.5], ["Y", "4h", 0, 0.1667, 0.5], ["S", "4i", 0.2234, 0, 0.7004], ["S", "8j", 0.2394, 0.3282, 0.703]], "relaxed_in": "r²SCAN+rVV10", "before_relaxation": {"source": "a calculated one from the Alexandria database", "space_group": "C2/m", "cell": {"a": 7.093, "b": 12.282, "c": 7.871, "beta": 107.47}, "sites": [["Tl", "2a", 0, 0, 0], ["Tl", "4g", 0, 0.3337, 0], ["Ce", "2d", 0, 0.5, 0.5], ["Y", "4h", 0, 0.1666, 0.5], ["S", "4i", 0.225, 0, 0.6981], ["S", "8j", 0.2371, 0.3294, 0.6997]]}}, "values": {"formation_energy_eV_per_atom": -1.713, "energy_above_hull_meV_per_atom": 3, "cohesive_energy_eV_per_atom": 4.93, "band_gap_eV": 0.86, "gap_is_direct": false, "least_direct_gap_eV": 0.87, "density_g_per_cm3": 5.86, "volume_Å3_per_atom": 26.55, "magnetic_order": "ferromagnetic", "kind_of_order_is_decided_in_this_method": false, "net_moment_μB_per_formula_unit": 1.0, "dimensions_of_bonding": 3, "is_polar": false, "nearest_neighbours_Å": {"Y–S": 2.75, "Ce–S": 2.84, "Tl–S": 3.18}, "neighbours": {"Tl1": "6 S (2 at 3.18 and 4 at 3.25 Å) [TlS₆ octahedron, angles 77 to 103°]", "Tl2": "6 S (2 at 3.18 and 4 at 3.25 Å) [TlS₆ octahedron, angles 77 to 103°]", "Ce": "6 S (2 at 2.84 and 4 at 2.85 Å) [CeS₆ octahedron, angles 85 to 95°]", "Y": "6 S (2 at 2.75 and 4 at 2.76 Å) [YS₆ octahedron, angles 85 to 93°]", "S1": "2 Y at 2.75 Å, 1 Ce at 2.84 Å and 3 Tl (1 at 3.18 and 2 at 3.25 Å)", "S2": "2 Y at 2.76 Å, 1 Ce at 2.85 Å and 3 Tl (1 at 3.18 and 2 at 3.25 Å)"}, "lowest_mixture_of_other_formulas": [{"formula": "TlYS2", "space_group": "R-3m", "share_of_atoms": 0.667, "formation_energy_eV_per_atom": -1.736, "structure_is_from": "the Materials Project"}, {"formula": "TlCeS2", "space_group": "R-3m", "share_of_atoms": 0.333, "formation_energy_eV_per_atom": -1.677, "structure_is_by_analogy": true}], "energy_above_that_mixture_meV_per_atom": 3}, "notes_on_the_results": {"notes": ["Through its 6 S, each Tl shares edges with 6 Tl, 2 Ce and 4 Y, and corners with 2 Ce and 4 Y. Through its 6 S, Ce shares edges with 6 Tl and 6 Y, and corners with 6 Tl. Through its 6 S, Y shares edges with 6 Tl, 3 Ce and 3 Y, and corners with 6 Tl.", "The formation energy is relative to hcp Tl, fcc Ce, hcp Y (ferromagnetic in r²SCAN+rVV10, unlike the real metal; the moments lower that metal by about 40 meV per Y atom) and orthorhombic S₈.", "The magnetic order is undecided, since the lowest states are too close to rank with confidence.", "The band gap is indirect, from the zone-boundary point k = (0, 0, 0.5) to a point near k = (0.56, 0.33, −0.51). Both edges of the gap belong to the majority spin. The least direct gap within one spin lies at a point near k = (0.56, 0.33, −0.51). The calculation leaves out spin–orbit coupling, which may narrow or close its gap. In our tests on 202 insulators with thallium, it took 0.15 eV off the gap in the median, and up to 1.0. Here k is in the reciprocal axes of the conventional cell.", "Its bands and formation energy have no values with spin–orbit coupling, since the further runs for that didn't find the crystal's magnetic state again. In r²SCAN+rVV10 their gaps are 0.29 eV with it and 0.86 eV without it, on their own k-mesh.", "Beside the open 4f shell of trivalent Ce, the gap in r²SCAN+rVV10 usually opens at the 4f levels, and one of this size was typically a third of HSE06's in our tests."]}, "run_times": {"relaxation_and_ground_state": ["The learned potential PET-MAD, first guess at the structure, which DFT may not use (12 atoms): 16 s on 4 vCPUs (Intel Xeon).", "r²SCAN+rVV10 single point (12 atoms, 30 k-points, spin-polarised): 5.7 min on 4 vCPUs (Intel Xeon).", "r²SCAN+rVV10 single point, 6 runs (spin-polarised): from 55 s (12 atoms, 63 k-points, light settings) to 3.8 min (12 atoms, 192 k-points) on 16 vCPUs (Intel Xeon), summing to 13 min.", "r²SCAN+rVV10 relaxation, 4 runs (spin-polarised): from 98 s (12 atoms, 160 k-points, 2 steps) to 6.3 min (24 atoms, 80 k-points, 2 steps) on 16 vCPUs (Intel Xeon), summing to 13 min.", "r²SCAN+rVV10 single point (12 atoms, 63 k-points, light settings): 17 s on 4 vCPUs (Intel Xeon).", "r²SCAN+rVV10 single point, 3 runs (spin-polarised, light settings): from 31 s (24 atoms, 32 k-points) to 62 s (48 atoms, 16 k-points) on 16 vCPUs (Intel Xeon), summing to 2.2 min.", "r²SCAN+rVV10 single point with band energies, 4 runs (12 atoms, spin-polarised): from 45 s (36 k-points, bands at 16 k-points) to 97 s (160 k-points, bands at 58 k-points) on 16 vCPUs (Intel Xeon), summing to 4.8 min.", "r²SCAN+rVV10+SOC single point with band energies, 2 runs (12 atoms, 36 k-points): 6.2 min (bands at 16 k-points) and 13 min (with a search for the band edges over many further k-points) on 16 vCPUs (Intel Xeon).", "Together these used 14 vCPU-hours."]}}